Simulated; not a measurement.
{"formula": "Sr2Ag2US6", "space_group": "C2/m", "property": "orbital make-up of the electronic states", "method": {"name": "r²SCAN+rVV10, with Löwdin's projections of the states", "program": "our DFT code", "known_error": "In our tests on 61 crystals, our DFT code and VASP agreed within 0.05 eV on a centre and 1 point on a share nine times in ten, but another choice of orbitals often changes a share by 10 to 60% of itself, and typically moves a centre by 0.1 eV, or by 0.3 for an early metal's d and 0.7 for a metal's p."}, "notes": ["Our DFT code projects the states on free atoms' orbitals, made orthogonal by Löwdin's method, and our own script averages over energy, so counts and shares are approximate.", "A shell's centre is the mean energy of the middle 80% of its filled states, over all its element's atoms, and its marks are the means around their 10% and 90% points. Its count includes its share of the bonds, so a formally empty shell has one too.", "Energies are from the valence-band top, and states are counted down to −12 eV, or −17 for U 6d and S 3p. A shell may have gaps between its marks, so its centre is a mean and needn't be a level. Weight in a distant band can pull a mark far out, and the centre too.", "In reality the 5f states of U are much changed by spin–orbit coupling and by correlation, which are left out, so their figures are only a rough guide.", "The shares of the highest filled and the lowest empty state are means over any states that are degenerate with them. Those within 0.3 eV can differ, since a flatter band nearby can outweigh that state.", "The rest of the states lies in shells that aren't named, such as most elements' outer s, or in no orbital, as between the atoms. Most metals' empty p shells aren't projected on, so their neighbours' counts and shares take in part of that weight.", "The empty d shell of Sr is projected on for the shares, and not for the counts.", "The d shells of Sr and U are wide enough to take in part of the neighbours' states, so their weight in the filled states can be too high.", "The remaining notes are on the crystal's structure and ground state.", "r²SCAN+rVV10 puts Cu's and Ag's filled d levels too high, so such a compound's gap is typically 0.6 to 1.1 eV too narrow, and can close.", "With spin–orbit coupling a gap in r²SCAN+rVV10 is usually too narrow, so it needn't be nearer the real one than the gap without."], "structure": {"cell": {"a": 7.354, "b": 12.718, "c": 6.259, "beta": 103.42}, "sites": [["Ag", "4g", 0, 0.1205, 0], ["Sr", "4h", 0, 0.3317, 0.5], ["U", "2c", 0, 0, 0.5], ["S", "4i", 0.2505, 0, 0.2767], ["S", "8j", 0.1957, 0.1477, 0.7345]], "relaxed_in": "r²SCAN+rVV10", "starting_structure": "a calculated one from the Alexandria database"}, "values": {"filled_shells": {"Ag 4d": {"electrons_per_atom": 9.8, "centre_eV": -3.66, "lower_mark_eV": -4.7, "upper_mark_eV": -1.6}, "U 6d": {"electrons_per_atom": 2.9, "centre_eV": null, "lower_mark_eV": null, "upper_mark_eV": -2.4}, "U 5f": {"electrons_per_atom": 2.8, "centre_eV": -1.61, "lower_mark_eV": -3.1, "upper_mark_eV": -0.9}, "S 3p": {"electrons_per_atom": 4.8, "centre_eV": -2.45, "lower_mark_eV": -4.4, "upper_mark_eV": -0.9}}, "shares_within_0.3_eV_of_the_valence_band_top_percent": {"S 3p": 67, "Ag 4d": 20, "Sr 4d": 4, "U 5f": 4, "U 6d": 1, "the rest": 6}, "shares_within_0.3_eV_of_the_conduction_band_bottom_percent": {"U 5f": 97, "S 3p": 1, "Ag 4d": 1, "the rest": 1}, "shares_of_the_highest_filled_state_percent": {"S 3p": 75, "Ag 4d": 18, "Sr 4d": 1, "U 6d": 1, "the rest": 5}, "shares_of_the_lowest_empty_state_percent": {"U 5f": 97, "Sr 4d": 1, "the rest": 1}}, "ground_state": {"method": "r²SCAN+rVV10", "program": "our DFT code", "energy_above_hull_meV_per_atom": 58, "magnetic_order": "none"}, "notes_on_the_results": {"notes": ["Part of U 6d lies far down, among the s bands, which pull its lower mark down to −12.4 eV, and can pull its centre too, which comes out at −5.13 eV, so neither is given as a value."]}, "run_times": {"this_property": ["Our DFT code, r²SCAN+rVV10 single point with density of states, 2 runs (11 atoms, 5×5×5 k-mesh, 9×9×9 k-mesh for the density of states): 46 to 95 s each on 16 vCPUs (Intel Xeon).", "Of these, the runs added for the analysis of the shells (methods run: r²SCAN+rVV10) used 12 vCPU-minutes.", "Of these, the runs added for the analysis of the band edges (methods run: r²SCAN+rVV10) used 25 vCPU-minutes.", "A calculation may also rest on runs that weren't added for it."]}}